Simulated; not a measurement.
{"material": "amorphous GeO₂", "nominal_atomic_percent": {"Ge": 33.33, "O": 66.67}, "how_its_cells_were_made": "The learned potential PET-MAD-S 1.6 cooled 6 melts of about 99 atoms (starting temperature 3300 to 3700 K) at 73 to 82 K/ps, with its pressure corrected to DFT's, to 45% of their starting temperature, and then to 300 K in a few ps. VASP, in r²SCAN+rVV10 without spin, then relaxed each glass's atoms and volume at 0 K. Springs kept the hot anions from pairing. So fast a quench leaves more disorder than a real glass has, and the composition may really crystallise or unmix.", "cell": "Number 5 of 6. One cell's values scatter about the glass's.", "atoms_in_the_cell": {"Ge": 33, "O": 66}, "structure": {"method": "A learned potential's quench, last relaxed in r²SCAN+rVV10 by our DFT code.", "cubic_cell_side_angstrom": 11.619, "positions_angstrom": {"Ge": [[0.37, 5.05, 3.1], [5.17, 3.05, 6.14], [7.64, 8.33, 11.26], [2.46, 7.17, 9.27], [6.94, 5.69, 9.8], [5.07, 9.88, 0.57], [7.57, 3.49, 1.32], [9.46, 4.26, 10.58], [11.47, 7.3, 7.57], [11.49, 1.93, 3.41], [10.53, 9.12, 0.9], [9.32, 0.08, 2.6], [9.92, 5.99, 5.14], [2.08, 10.15, 1.28], [9.47, 10.12, 9.81], [2.14, 4.09, 0.89], [3.16, 4.32, 3.75], [4.25, 3.75, 10.48], [0.95, 1.2, 0.39], [4.55, 8.44, 5.91], [3.4, 1.56, 8.17], [5.53, 1.37, 0.54], [3.11, 10.06, 8.33], [3.45, 10.61, 4.27], [5.75, 5.7, 2.7], [4.85, 5.95, 7.76], [11.46, 10.28, 7.3], [7.7, 3.82, 4.52], [7.11, 7.25, 4.44], [9.58, 1.15, 11.16], [1.35, 0.86, 5.93], [11.35, 6.74, 10.69], [6.09, 11.41, 3.09]], "O": [[1.36, 2.85, 11.59], [10.79, 5.99, 6.63], [5.42, 11.43, 11.42], [10.08, 1.04, 3.87], [10.86, 6.23, 3.69], [10.79, 9.76, 10.88], [7.79, 11.39, 3.4], [3.58, 0.01, 8.96], [10.29, 10.32, 2.25], [8.61, 11.52, 10.45], [4.33, 9.66, 7.12], [9.13, 4.42, 5.27], [3.29, 8.7, 9.43], [3.45, 9.25, 0.67], [10.59, 7.33, 0.5], [1.38, 10.14, 8.12], [4.18, 6.81, 6.39], [6.11, 4.53, 1.51], [5.83, 4.38, 10.16], [0.53, 1.06, 2.07], [0.72, 9.11, 1.35], [7.02, 2.25, 0.22], [3.3, 4.85, 11.46], [7.42, 6.58, 11.22], [3.46, 3.04, 9.08], [2.61, 10.91, 2.81], [5.07, 11.3, 4.49], [8.44, 4.94, 9.32], [4.0, 3.34, 4.89], [2.83, 3.34, 2.34], [1.66, 5.0, 4.31], [11.16, 8.71, 6.58], [3.57, 8.87, 4.54], [6.27, 8.32, 5.47], [5.93, 8.7, 11.28], [11.5, 11.57, 6.15], [5.69, 9.97, 2.2], [1.07, 2.03, 4.68], [10.75, 7.44, 9.16], [3.66, 5.89, 9.04], [6.67, 5.35, 4.33], [11.28, 0.8, 10.94], [4.73, 1.64, 7.01], [8.87, 4.38, 0.63], [7.98, 3.11, 2.98], [8.27, 8.85, 9.69], [10.09, 10.65, 8.29], [1.06, 5.35, 1.52], [5.52, 1.25, 2.28], [9.22, 1.25, 1.27], [6.54, 7.27, 2.76], [6.29, 6.64, 8.47], [11.08, 3.56, 2.99], [8.73, 7.28, 4.98], [4.26, 2.36, 11.55], [9.42, 2.58, 10.19], [1.57, 7.07, 7.75], [2.12, 11.55, 0.19], [5.41, 4.42, 7.18], [4.11, 5.73, 3.2], [1.85, 1.71, 7.37], [2.61, 11.32, 5.62], [11.02, 5.01, 10.55], [8.62, 9.0, 0.89], [1.48, 6.88, 10.66], [6.75, 2.72, 5.44]]}}, "density": {"method": "The volume that VASP's r²SCAN+rVV10 gave after the learned potential's quench.", "known_error": "It was 4% from the measured density (root mean square) in 45 oxide glasses and dense films.", "g_per_cm3": 3.65}, "thermal_conductivity": {"method": "Calculated by the harmonic theory of Allen and Feldman, in r²SCAN+rVV10 without spin, by our plane-wave PAW DFT code. That relaxed the cell's atoms again at its volume, to 0.003 eV/Å, and found its force constants by perturbation theory, at 500 eV and Γ. They were interpolated to 4×4×4 wavevectors, with the long-ranged forces of the Born charges. A mode's diffusivity sums its couplings to the others by the heat flux, and we gave that sum's delta function a Gaussian's standard deviation of 1.1 meV, which is four spacings of the lower half of the modes. The modes have Bose–Einstein statistics, and the structure is frozen at every temperature. Anharmonicity, the long free paths of sound waves, any electrons' heat and a film's interfaces are left out.", "known_error": "It usually reads low, and it failed its check on films. For about 55 bulk oxide glasses at room temperature, it gave a median 0.8 of the measured value, and 0.65 to 1.1 for eight in ten. About a quarter of those were measured as diffusivities, which we multiplied by our own heat capacities. For 19 oxide and nitride films the median was 0.8 too, but that range was 0.5 to 1.6, and it predicted the changes between one laboratory's films no better than assuming none. In–Zn and In–Ga–Zn oxides read 0.45 to 0.75, and no oxide of Hf or Zr could be checked. Other temperatures are nearly unchecked, and the cold values can be much lower still, as Si₃N₄'s was at 100 K.", "at_300_k_w_per_m_k": 0.526, "along_x_y_and_z_at_300_k_w_per_m_k": [0.625, 0.517, 0.437], "by_temperature_w_per_m_k": {"100 K": 0.34, "150 K": 0.422, "200 K": 0.47, "250 K": 0.502, "300 K": 0.526, "400 K": 0.559, "500 K": 0.578, "600 K": 0.591}}, "dielectric_response": {"method": "Perturbation theory in r²SCAN+rVV10 by our DFT code, on a shifted 2×2×2 mesh, with the ions' part from the harmonic modes at Γ. One soft mode can dominate that part in a cell.", "known_error": "These weren't themselves checked against measurements. In 356 oxide cells both constants were a median 2% above those of a method in VASP, whose static constant erred by about 25% against measured oxides. That one was 1.6 to 1.8 times too high for five of nine films with much La or Zr, and only 0.4 to 0.6 of the four highest measured constants, those of Nb₂O₅, SrTa₂O₆, LaLuO₃ and a bismuth borate.", "electronic_dielectric_constant": 2.63, "static_dielectric_constant": 5.45, "mean_born_charges_e": {"Ge": 3.23, "O": -1.62}}, "run_times": ["r²SCAN+rVV10 relaxation, perturbation theory with a field and Allen–Feldman sums in our DFT code (99 atoms): 664 s on 16 vCPUs (AMD EPYC)."]}